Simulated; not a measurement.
{"formula": "AgZnIrF6", "space_group": "P-31c", "property": "large polarons", "method": {"name": "r²SCAN, by Fröhlich's model and Feynman's solution of it, from the band masses, the Born charges and the vibrations at Γ", "program": "dft", "known_error": "In our tests on six simple semiconductors and halides, the electrons' coupling lay within 20% of the value that follows from measurements in five (listed by Devreese, arXiv:cond-mat/0004497) and was half of it in CuCl (whose measured phonon we took from memory), and holes, edges of d or f bands and compounds of Pb, Bi or Po weren't tested."}, "notes": ["Spin–orbit coupling is left out. Where an edge is made of the levels of Ir, other than s levels, it can change that carrier's mass severalfold, and the other values change with the mass.", "Masses are in electron masses, at the polar phonons' energy from each band edge, and α is the Fröhlich coupling. The model leaves out short-range forces, which can trap a carrier whatever its α.", "The remaining notes are on the crystal's structure and ground state.", "r²SCAN puts Cu's and Ag's filled d levels too high, so such a compound's gap is typically 1 to 2 eV too narrow, and can close.", "With spin–orbit coupling a gap in r²SCAN is usually too narrow, so it needn't be nearer the real one than the gap without."], "caution": "Some of these results are doubtful; see the notes after them.", "structure": {"cell": {"a": 5.398, "c": 10.194}, "sites": [["Ag", "2b", 0, 0, 0], ["Zn", "2c", "1/3", "2/3", 0.25], ["Ir", "2d", "2/3", "1/3", 0.25], ["F", "12i", 0.0036, 0.359, 0.6471]], "relaxed_in": "r²SCAN", "starting_structure": "a calculated one from the Alexandria database"}, "values": {"electron_frohlich_coupling": 2.98, "electron_polaron_binding_meV": 102, "electron_polaron_mass_m_e": 0.98, "hole_frohlich_coupling": 8.88, "hole_polaron_binding_meV": null, "hole_polaron_mass_m_e": null, "mean_longitudinal_polar_phonon_meV": 33}, "ground_state": {"method": "r²SCAN", "program": "dft", "energy_above_hull_meV_per_atom": 48, "magnetic_order": "none"}, "notes_on_the_results": {"notes": ["ε∞ is 2.76 and ε₀ is 5.76, and 1/ε∞ − 1/ε₀, as a mean over directions, is 0.189. The longitudinal polar modes that screen most lie between 12 and 65 meV. One mean stands for them only roughly.", "Electrons, at Γ: the conductivity mass is 0.53, and α uses ⟨√m⟩² = 0.53. Summed over the polar modes, α is 2.98, and with a mean phonon of 33 meV the length √(ħ/2mω) is 14.9 Å. The polaron is bound by 102 meV, and its mass is 0.98.", "Holes, at Γ: the conductivity mass is 4.7, and α uses ⟨√m⟩² = 4.7, over 2 bands. Summed over the polar modes, α is 8.88, and with a mean phonon of 33 meV the length √(ħ/2mω) is 5.0 Å. The polaron is bound by 372 meV, and its mass is 360. The bands' mixing, which is left out, would make the polaron heavier. By direction and band, the masses run from about 2.3 to 12 or more, so one mass stands for them only roughly. The polaron's binding and mass count as no value, since so strongly coupled a carrier may well trap itself and hop, which a large polaron's model doesn't describe."]}, "run_times": {"this_property": ["r²SCAN DFPT Γ-point phonons, permittivity and Born charges with their ground state (18 atoms, 75 k-points, further k-points of its own for the field's response): 85 s on 16 vCPUs (Intel Xeon).", "r²SCAN single point with band energies (18 atoms, 48 k-points, bands at 56 k-points): 11 s on 16 vCPUs (Intel Xeon).", "Together these used 26 vCPU-minutes."]}}